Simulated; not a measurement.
{"formula": "Y4Sb2AsTe", "space_group": "P2/m", "property": "Bader charges", "method": {"name": "r²SCAN+rVV10, with Bader's analysis of the density", "program": "our DFT code", "known_error": "In our tests on over 100 crystals, our DFT code's and VASP's mean charges of an element differed by 0.01 e in the median, and by about 0.3 e at most, in perchlorates, where our DFT code's match a calculation with all the electrons."}, "notes": ["Sites are numbered by element in the order of the structure's list, and are given only where an element's atoms differ by 0.05 e or more.", "A Bader charge is not an oxidation state: in a salt it's usually smaller, and in an alloy it also counts how the atoms share the space.", "Our own script averages the atoms' charges, and gives any maximum of the density on a bond between two like atoms of a non-metal or metalloid to those atoms.", "Electrons between the atoms, as in an electride, count as an atom's unless the density has a maximum there.", "The values leave out spin–orbit coupling."], "structure": {"cell": {"a": 7.435, "b": 4.291, "c": 7.464, "beta": 109.42}, "sites": [["Y", "2m", 0.2591, 0, 0.7646], ["Y", "2n", 0.2507, 0.5, 0.237], ["Sb", "1a", 0, 0, 0], ["Sb", "1f", 0, 0.5, 0.5], ["As", "1e", 0.5, 0.5, 0], ["Te", "1g", 0.5, 0, 0.5]], "relaxed_in": "r²SCAN+rVV10", "starting_structure": "a calculated one from the Alexandria database"}, "values": {"mean_charges_e": {"Y": 1.74, "Sb": -1.79, "As": -1.91, "Te": -1.47}, "charges_of_unlike_sites_e": {"Sb1": -1.82, "Sb2": -1.76}, "mean_basin_volumes_Å3": {"Y": 16.6, "Sb": 41.2, "As": 36.2, "Te": 39.8}}, "ground_state": {"method": "r²SCAN+rVV10", "program": "our DFT code", "energy_above_hull_meV_per_atom": 35, "magnetic_order": "none"}, "run_times": {"this_property": ["Our DFT code, r²SCAN+rVV10 single point with Bader charges (8 atoms, 384 k-points): 14 s on 16 vCPUs (AMD EPYC)."]}}